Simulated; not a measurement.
{"formula": "Ag2CdGeTe2Se2", "space_group": "C2", "property": "Bader charges", "method": {"name": "r²SCAN+rVV10, with Bader's analysis of the density", "program": "our DFT code", "known_error": "In our tests on over 100 crystals, our DFT code's and VASP's mean charges of an element differed by 0.01 e in the median, and by about 0.3 e at most, in perchlorates, where our DFT code's match a calculation with all the electrons."}, "notes": ["A Bader charge is not an oxidation state: in a salt it's usually smaller, and in an alloy it also counts how the atoms share the space.", "Our own script averages the atoms' charges, and gives any maximum of the density on a bond between two like atoms of a non-metal or metalloid to those atoms.", "The values leave out spin–orbit coupling.", "The remaining notes are on the crystal's structure and ground state.", "The ground state's two gaps alone don't show whether spin–orbit coupling has inverted the bands.", "r²SCAN+rVV10 puts Cu's and Ag's filled d levels too high, so such a compound's gap is typically 0.6 to 1.1 eV too narrow, and can close.", "With spin–orbit coupling a gap in r²SCAN+rVV10 is usually too narrow, unless the bands are inverted, so it needn't be nearer the real one than the gap without."], "structure": {"cell": {"a": 13.625, "b": 6.096, "c": 6.067, "beta": 115.02}, "sites": [["Ag", "4c", 0.2481, 0, 0.2837], ["Cd", "2a", 0, 0.5347, 0], ["Ge", "2b", 0, 0.0522, 0.5], ["Te", "4c", 0.1307, 0.7986, 0.8459], ["Se", "4c", 0.114, 0.2608, 0.3693]], "relaxed_in": "r²SCAN+rVV10", "starting_structure": "a calculated one from the Open Quantum Materials Database"}, "values": {"mean_charges_e": {"Ag": 0.23, "Cd": 0.71, "Ge": 0.75, "Te": -0.33, "Se": -0.63}, "mean_basin_volumes_Å3": {"Ag": 24.0, "Cd": 23.6, "Ge": 18.5, "Te": 38.3, "Se": 30.8}}, "ground_state": {"method": "r²SCAN+rVV10", "program": "our DFT code", "energy_above_hull_meV_per_atom": 34, "magnetic_order": "none"}, "run_times": {"this_property": ["Our DFT code, r²SCAN+rVV10 single point with Bader charges (8 atoms, 180 k-points): 44 s on 4 vCPUs (AMD EPYC)."]}}